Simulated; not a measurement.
{"formula": "Zn2SeS", "space_group": "R3m", "property": "point defect", "of": {"defect": "S vacancy"}, "method": {"name": "HSE06 supercell at one k-point, with the atoms held where r²SCAN left them after a search in PBEsol, and corrected for its size", "program": "VASP 6.6.1, with our DFT code for the band gap and the permittivities, and pydefect 0.10.1 for the correction", "known_error": "Seven anion vacancies' levels were 0.5 eV from measured ones on average."}, "notes": ["Charges from +2 to −4 were calculated, in a supercell of 48 atoms whose images lie 10.3 Å apart. There, at one mean-value k-point, away from Γ, VASP relaxed 19 defect structures with PBEsol, and then, with r²SCAN, the best at each charge that the defect held. A relaxation stops, often at its first step in the second functional, once it is predicted to gain under 4 meV more in the first or 8 meV in the second, and that gain is counted. One that runs out of steps may have up to 50 meV left. The size correction (after Kumagai and Oba) uses a static permittivity of 9.0 to 9.1 by axis.", "Only the nearest neighbours are listed, so longer bonds may be left out.", "The remaining notes are on the crystal's structure and ground state.", "The gap in r²SCAN is typically 20 to 30% too narrow, by our tests."], "caution": "Some of these results are doubtful; see the notes after them.", "structure": {"cell": {"a": 3.908, "c": 19.163}, "sites": [["Zn", "3a", 0, 0, 0], ["Zn", "3a", 0, 0, 0.4926], ["Se", "3a", 0, 0, 0.6207], ["S", "3a", 0, 0, 0.1216]], "relaxed_in": "r²SCAN", "starting_structure": "a calculated one from the Materials Project"}, "values": {"host_band_gap_eV": 2.61, "stable_charges": [2, 0, -2], "further_charges_may_be_stable": true, "transition_levels": [{"charges": "+2/0", "above_valence_band_eV": 1.35, "below_conduction_band_eV": 1.26}, {"charges": "0/-2", "above_valence_band_eV": 2.42, "below_conduction_band_eV": 0.19}]}, "ground_state": {"method": "r²SCAN", "program": "our DFT code", "energy_above_hull_meV_per_atom": 13, "magnetic_order": "none"}, "notes_on_the_results": {"notes": ["VASP then ran HSE06 on five of the defect's structures and on the perfect cell, with the atoms held. Those are the states that were stable in r²SCAN or might become so, and the hybrid hasn't tested any other charge. The valence-band top is the perfect cell's highest level, moved by r²SCAN's step from its k-point to the true top, and the gap of 2.6 eV is HSE06's by our DFT code.", "As the Fermi level rises through the gap, the defect's charge goes from +2 to 0, then −2. (+2/0) lies 1.35 eV above the valence-band top and 1.26 eV below the conduction-band bottom. It takes more than one electron at once (negative U), and there the charge +1 lies 0.41 eV higher. (0/−2) lies 2.42 eV above the valence-band top and 0.19 eV below the conduction-band bottom. It takes more than one electron at once, but there the charge −1 lies 0.08 eV higher, so near that a negative U isn't shown.", "Counting from the valence-band top, the study from r²SCAN's energies, in the same gap, has (+2/0) at 1.29 eV; (0/−2) at 2.28 eV.", "At a charge of +2, its 4 nearest Zn (at first 2.33 to 2.37 Å away) move about 0.65 Å outwards. At a charge of 0, its 4 nearest Zn (at first 2.33 to 2.37 Å away) move by up to 0.5 Å outwards and 0.7 Å inwards. At a charge of −2, one Zn atom nearby moves 1.0 Å towards the site, and then has 1 Zn at 2.43 Å and 2 Se at 2.61 Å, while 2 other Zn atoms move 0.7 to 0.8 Å.", "That near the conduction-band bottom, and at so high a charge, (0/−2) may not lie in the gap at all, given the error of the correction for the cell's size.", "HSE06 often makes so wide a gap too narrow, by a few tenths of an eV or, in the widest, by over 2 eV, so levels may lie further from one edge or both than is given, and one just inside the true gap may be missed.", "Another form of this crystal is 3 meV per atom lower, so this one may be unstable to a distortion that this supercell can't hold."]}, "run_times": {"this_property": ["Our DFT code, r²SCAN single point (4 atoms, 108 k-points): 5 s on 4 vCPUs (AMD EPYC).", "Our DFT code, HSE06 single point (4 atoms, 108 k-points): 12 s on 16 vCPUs (AMD EPYC).", "Our DFT code, r²SCAN single point with band energies (4 atoms, 256 k-points, bands at 4 k-points): 6 s on 4 vCPUs (AMD EPYC).", "Our DFT code, r²SCAN DFPT Γ-point phonons, permittivity and Born charges with their ground state (4 atoms, 196 k-points, further k-points of its own for the field's response): 41 s on 4 vCPUs (AMD EPYC).", "pydefect, finite-size charge corrections, 26 runs: 2 to 3 s each on 4 vCPUs (AMD EPYC), summing to 57 s.", "Its runs, timed or not, include those on the perfect crystal, and the semilocal search for the defect's structures."]}}